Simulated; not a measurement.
{"formula": "SrAg(CO3)2", "space_group": "C2/c", "property": "Bader charges", "method": {"name": "r²SCAN, with Bader's analysis of the density", "program": "our DFT code", "known_error": "In our tests on over 100 crystals, our DFT code's and VASP's mean charges of an element differed by 0.01 e in the median, and by about 0.3 e at most, in perchlorates, where our DFT code's match a calculation with all the electrons."}, "notes": ["Sites are numbered by element in the order of the structure's list, and are given only where an element's atoms differ by 0.05 e or more.", "A Bader charge is not an oxidation state: in a salt it's usually smaller, and in an alloy it also counts how the atoms share the space.", "Our own script averages the atoms' charges, and gives any maximum of the density on a bond between two like atoms of a non-metal or metalloid to those atoms.", "The remaining notes are on the crystal's structure and ground state.", "r²SCAN can choose the wrong magnetic order, or give one to a crystal that really has none."], "caution": "The crystal's structure or ground state is in some doubt; see the notes after the results.", "structure": {"cell": {"a": 7.885, "b": 10.71, "c": 6.929, "beta": 111.9}, "sites": [["Ag", "4e", 0, 0.1122, 0.25], ["Sr", "4e", 0, 0.5885, 0.25], ["C", "8f", 0.2487, 0.3484, 0.2832], ["O", "8f", 0.1243, 0.3987, 0.1281], ["O", "8f", 0.1477, 0.076, 0.5754], ["O", "8f", 0.2281, 0.2694, 0.7013]], "relaxed_in": "r²SCAN", "starting_structure": "a calculated one from the Alexandria database"}, "values": {"mean_charges_e": {"Ag": 1.02, "Sr": 1.7, "C": 2.38, "O": -1.25}, "charges_of_unlike_sites_e": {"O1": -1.32, "O2": -1.15, "O3": -1.27}, "mean_basin_volumes_Å3": {"Ag": 18.6, "Sr": 17.0, "C": 3.3, "O": 15.5}}, "ground_state": {"method": "r²SCAN", "program": "our DFT code", "energy_above_hull_meV_per_atom": 69, "magnetic_order": "antiferromagnetic"}, "notes_on_the_results": {"notes": ["The remaining notes are on the crystal's structure and ground state.", "Started from a learned potential's guess instead, DFT relaxes the crystal into another form, with space group C2/c and 13.14 Å³ per atom, which is 36 meV per atom lower, and which the energy above the hull doesn't count.", "In r²SCAN, a gap as narrow as this crystal's is often half the real one, or less."]}, "run_times": {"this_property": ["Our DFT code, r²SCAN single point with Bader charges (20 atoms, 144 k-points, spin-polarised): 63 s on 16 vCPUs (AMD EPYC)."]}}